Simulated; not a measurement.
{"formula": "Sr2SmCu2GaO7", "space_group": "Ima2", "property": "electric field gradients and quadrupole couplings", "method": {"name": "r²SCAN+U (U = 3 eV on Cu)", "program": "our DFT code", "known_error": "In our tests on 74 crystals, none a known magnet or with a U, 83 quadrupole couplings lay typically 10% from the measured ones, but small ones can be far off, and in four salts with nearly degenerate d orbitals Fe's Mössbauer splittings were mostly 1.6 to 3 times too large."}, "notes": ["The gradients are for atoms at rest. Vzz is the tensor's principal value of largest size. A coupling is the size of eQVzz/h, for the isotope's tabulated quadrupole moment Q (Stone, IAEA, INDC(NDS)-0833, 2021). A site's number counts its element's sites in the structure's order.", "The gradients are those of the magnetic state, whose order, uneven filling of the orbitals or slight distortion can give a site a gradient or an asymmetry that the structure's symmetry forbids. Where it makes a site's atoms differ, the largest is given. An NQR line leaves out the hyperfine field of that order, which would split it.", "Any hyperfine field from the 4f moments of Sm is left out.", "The remaining notes are on the crystal's structure and ground state.", "Sm is calculated as trivalent, with its 4f electrons held in the core, so their moment and levels are left out. Its PAW file is pslibrary's, regenerated with an added f projector that was set by agreement with VASP.", "Sm's empty 4f level may really lie below the conduction band, and narrow the gap.", "In our tests on ten oxides and oxychlorides of divalent Cu, the gap in r²SCAN with a U missed measured ones by 0.4 eV on average, and was from 1.0 too narrow to 0.4 too wide.", "r²SCAN+U can choose the wrong magnetic order, or give one to a crystal that really has none."], "caution": "Some of these results are doubtful; see the notes after them.", "structure": {"cell": {"a": 22.9, "b": 5.521, "c": 5.42}, "sites": [["Sr", "8c", 0.1516, 0.0168, 0], ["Sm", "4a", 0, 0, 0.0033], ["Cu", "8c", 0.075, 0.5009, 0.0036], ["Ga", "4b", 0.25, 0.5706, 0.9632], ["O", "4b", 0.25, 0.6222, 0.6169], ["O", "8c", 0.0642, 0.2478, 0.2518], ["O", "8c", 0.0667, 0.751, 0.7548], ["O", "8c", 0.1768, 0.0456, 0.5276]], "relaxed_in": "r²SCAN+U (U = 3 eV on Cu)", "starting_structure": "a calculated one from the Materials Project"}, "values": {"sites": {"Sr": {"Vzz_1e21_V_per_m2": -3.25, "asymmetry": 0.68, "isotope": "87Sr", "quadrupole_coupling_size_MHz": 24.0, "highest_NQR_line_MHz": 3.84}, "Sm": {"Vzz_1e21_V_per_m2": null}, "Cu": {"Vzz_1e21_V_per_m2": -10.6, "asymmetry": 0.04, "Vzz_axis": "along a", "isotope": "63Cu", "quadrupole_coupling_size_MHz": 56.5, "highest_NQR_line_MHz": 28.3}, "Ga": {"Vzz_1e21_V_per_m2": -9.21, "asymmetry": 0.16, "isotope": "69Ga", "quadrupole_coupling_size_MHz": 38.1, "highest_NQR_line_MHz": 19.1}, "O1": {"Vzz_1e21_V_per_m2": 6.95, "asymmetry": 0.81, "isotope": "17O", "quadrupole_coupling_size_MHz": 4.3, "highest_NQR_line_MHz": 1.17}, "O2": {"Vzz_1e21_V_per_m2": 9.69, "asymmetry": 0.28, "isotope": "17O", "quadrupole_coupling_size_MHz": 6.0, "highest_NQR_line_MHz": 1.77}, "O3": {"Vzz_1e21_V_per_m2": 9.77, "asymmetry": 0.31, "isotope": "17O", "quadrupole_coupling_size_MHz": 6.05, "highest_NQR_line_MHz": 1.78}, "O4": {"Vzz_1e21_V_per_m2": 7.22, "asymmetry": 0.18, "isotope": "17O", "quadrupole_coupling_size_MHz": 4.47, "highest_NQR_line_MHz": 1.33}}}, "ground_state": {"method": "r²SCAN+U", "program": "our DFT code", "energy_above_hull_meV_per_atom": 0, "magnetic_order_without_4f_moments": "antiferromagnetic"}, "notes_on_the_results": {"notes": ["In 10²¹ V/m², Vzz comes out as −7.39 (asymmetry 0.20) at Sm. That isn't given as a value, since the 4f electrons are frozen as a round shell, which leaves out their own gradient.", "Among the atoms of Cu, Vzz lies along 4 different directions.", "By Löwdin's projections, Cu's d orbitals hold 9.32 electrons, and dxy + dx²−y² − (dxz + dyz)/2 − dz² is −0.55, with z along the axis of Vzz. These counts move charge from anions to cations, so they compare only between sites with like neighbours, and to about 0.03 electron. A positive imbalance makes Vzz more positive, but uneven p orbitals, which aren't counted, often outweigh it.", "Where the asymmetry is near 1, Vzz's sign and axis say little.", "The remaining notes are on the crystal's structure and ground state.", "The electrons with a U may settle in several states, and this is the lowest that a search found in this cell."]}, "run_times": {"this_property": ["Our DFT code, r²SCAN+U single point with electric field gradients (26 atoms, 147 k-points, spin-polarised): 87 s on 16 vCPUs (AMD EPYC).", "Our DFT code, r²SCAN+U single point (26 atoms, 147 k-points, spin-polarised): 90 s on 16 vCPUs (AMD EPYC).", "Together these used 47 vCPU-minutes."]}}